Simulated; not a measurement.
{"material": "amorphous SiO₂/largely crystalline HfO₂ with an oxide layer of 50% Mo and 50% Pm", "family": "dipole layers between amorphous silica and largely crystalline hafnia", "design": {"dopant": "Mo", "codopant": "Pm", "share": 50}, "added_cations_1e14_per_cm2": {"Mo": 3.63, "Pm": 3.63}, "method": "Learned potentials made this structure. NEP89 quenched the two films, and PET-MAD relaxed them, and then, with every mass set to 25 u, melted the middle of the stack at 5000 K, held it at 3200 K for 4.5 ps, cooled it to 1400 K in 9 ps and then to 100 K, and relaxed it. r²SCAN in our DFT code at 500 eV (PAW, Γ point, dipole correction) then relaxed it for up to 12 steps, towards 0.12 eV/Å. Atoms tagged 0 stayed where the potentials put them, and those tagged 2 moved as one body. The undoped stacks' and crystalline oxides' values were calculated beforehand in our DFT code, with the same PAW files. A threshold shift is the vacuum step of a blank, which is the same stack with a layer of HfO₂, less this stack's. The learned potential is poor for open 4f shells, so it melted La in place of Pm, and only the DFT relaxation tells the two apart. There Pm is trivalent, with its 4f electrons held in the core, so their levels are left out of the gap.", "check_against_measurements": "This method missed its check: for six elements, differences between mean shifts were 0.32 V off, where 0.25 was allowed and predicting no change gives 0.44. That supports a large change's direction, and not its size. The other quantities are unchecked. No measured shift was compared for Mo. No measured shift was compared for Pm.", "limits": "There is no silicon channel, gate metal or fixed charge, and the layer was put at the interface by hand. The potentials have no explicit long-range electrostatics. PET-MAD's energies favour large dipoles more than r²SCAN's do, so it probably exaggerates differences between layers. The slab's free faces can set its gap. The melt's height is fixed by an assumed volume for each oxide, which the added thickness mostly repeats.", "note": "This is one small glass. Its step scatters from glass to glass by 0.6 to 1.2 V, depending on the layer, so only the mean of many is a prediction. A state's shares are as our DFT code divides it among the atoms, and another division would give other shares.", "caution": "Some of these results are doubtful; see the notes after them.", "zero_of_the_shifts": "The blank only adds HfO₂ to HfO₂, which should shift nothing, yet its vacuum step lies 0.26 ± 0.05 V from that of the stack with no layer, for an unknown cause. So the zero of these shifts is unsure by about that much, and those from the blank were mostly more negative than the measured ones.", "threshold_shift_of_all_cells_V": {"mean": -0.366, "standard_error": 0.074, "cells": 124, "mean_from_the_stack_with_no_layer": -0.095}, "r2SCAN": {"vacuum_step_hafnia_less_silica_eV": -0.981, "slab_gap_eV": 2.33, "highest_filled_state_shares": {"O": 0.93, "Si": 0.0, "Hf": 0.06, "Pm": 0.0, "Mo": 0.0}, "lowest_empty_state_shares": {"O": 0.39, "Si": 0.01, "Hf": 0.02, "Pm": 0.02, "Mo": 0.57}, "threshold_shift_V": -0.447, "largest_force_left_eV_per_angstrom": 0.079, "dopants": {"Mo": {"effective_coordination_number": 4.07, "oxygen_bond_angstrom": 1.806, "share_of_its_oxygens_on_Si": 0.22, "share_of_its_oxygens_on_Hf": 0.33}, "Pm": {"effective_coordination_number": 5.49, "oxygen_bond_angstrom": 2.384, "share_of_its_oxygens_on_Si": 0.45, "share_of_its_oxygens_on_Hf": 0.15}}, "Si_O_Si_bridges": 42, "oxygens_on_one_Si": 12, "O_O_bonds": 0}, "structure_from_the_learned_potentials": {"cell_angstrom": [10.5, 10.5, 30.0], "elements": "O Si Si Si O O O Si O O O Si Si O Si O Si Si Si O Si O O Si O O O Si Si O O O O O Si O O Si O O Si O O O O Si O O Si O O O O Si O Si O O O Si Si O O Si O O O O O O O O O O O O O O O Hf O O O Hf O O O Hf O O Hf O Hf O O O O Hf O O O Hf O O Hf O O Hf Hf Hf O O O Hf O Hf O O O O O Hf Hf Hf Hf O O O Hf Hf O O Hf O O O Hf Hf Hf O Hf O O O O O O O O Pm Pm Mo O O O Mo O Pm O O O O O Mo Pm O O O O Mo", "tags": "00111100000110111001000110100110001110100111110011010100111110001101111012212111111212121221211121122221122121122121221212122111122212221121222111111111111111111111111111", "positions_angstrom": [[3.377, 3.662, 5.879], [4.443, 4.417, 6.863], [6.818, 6.105, 9.051], [3.809, 6.743, 13.793], [9.847, 8.615, 11.516], [10.358, 5.764, 11.33], [4.053, 10.207, 8.328], [3.452, 9.07, 7.325], [10.32, 10.194, 5.693], [0.429, 7.787, 6.976], [9.6, 4.135, 7.19], [4.831, 8.856, 12.13], [4.169, 0.546, 9.768], [0.727, 4.237, 5.235], [4.272, 3.925, 12.609], [2.881, 1.214, 10.491], [0.317, 7.32, 11.347], [1.226, 7.245, 8.324], [0.24, 4.218, 8.309], [4.089, 3.907, 10.993], [5.361, 7.169, 6.807], [0.87, 9.965, 8.148], [9.397, 2.346, 5.202], [7.268, 7.566, 11.556], [0.478, 1.369, 10.054], [4.699, 8.564, 6.421], [5.459, 9.766, 13.305], [9.644, 3.925, 5.604], [10.428, 0.563, 8.823], [8.859, 0.66, 11.895], [9.156, 10.228, 9.437], [4.219, 6.012, 6.74], [7.773, 5.666, 7.835], [6.551, 6.678, 5.815], [1.525, 1.758, 11.221], [3.561, 5.293, 13.128], [10.024, 3.835, 9.682], [0.819, 9.331, 6.647], [9.762, 4.376, 17.93], [2.749, 7.837, 8.162], [1.814, 3.294, 6.082], [7.706, 6.717, 10.236], [5.255, 6.599, 14.537], [3.605, 8.024, 12.799], [9.534, 10.246, 14.433], [0.983, 6.956, 14.365], [6.019, 4.172, 6.47], [0.948, 5.666, 8.42], [8.909, 9.818, 10.981], [5.213, 1.892, 9.714], [9.992, 1.498, 7.569], [1.061, 7.346, 12.803], [1.41, 1.772, 5.671], [4.95, 3.592, 9.691], [2.364, 9.515, 6.197], [7.235, 5.285, 6.325], [1.354, 3.378, 11.418], [3.653, 2.555, 13.211], [0.962, 7.674, 9.899], [10.395, 4.135, 11.246], [5.871, 6.889, 16.061], [4.112, 3.984, 8.388], [5.928, 7.349, 8.335], [10.37, 1.303, 5.988], [6.174, 4.689, 9.63], [9.371, 3.536, 12.332], [1.483, 3.366, 7.68], [5.647, 7.553, 11.593], [4.664, 9.966, 10.904], [5.892, 3.805, 12.864], [7.928, 6.931, 12.856], [8.346, 4.826, 5.209], [9.167, 4.201, 15.677], [3.445, 5.34, 22.981], [10.444, 0.089, 22.978], [8.757, 1.407, 21.104], [6.943, 7.867, 22.79], [5.458, 5.707, 17.057], [1.578, 3.993, 20.77], [3.548, 7.975, 20.623], [5.132, 6.674, 21.108], [1.65, 1.405, 21.101], [3.454, 1.69, 19.138], [10.445, 3.866, 24.366], [10.432, 1.696, 19.017], [8.693, 2.572, 24.738], [3.513, 4.36, 19.009], [1.694, 1.202, 23.26], [5.404, 9.193, 20.494], [5.193, 7.824, 24.746], [3.445, 3.864, 24.363], [8.405, 9.171, 20.337], [5.196, 1.202, 23.26], [1.31, 6.041, 17.127], [1.696, 7.277, 21.052], [6.938, 1.104, 19.286], [3.443, 2.613, 22.777], [8.896, 0.256, 19.122], [5.196, 1.506, 21.136], [1.698, 5.012, 24.797], [3.444, 0.086, 22.975], [8.694, 6.458, 23.278], [1.693, 2.572, 24.731], [5.46, 3.994, 20.559], [10.337, 8.004, 20.592], [8.694, 10.269, 24.794], [10.445, 5.342, 22.985], [6.926, 7.888, 20.723], [10.443, 9.122, 24.373], [1.689, 0.572, 19.045], [6.748, 3.547, 15.856], [5.194, 2.571, 24.732], [10.437, 2.617, 22.779], [8.702, 5.508, 19.399], [5.195, 5.011, 24.796], [8.74, 8.728, 15.802], [10.435, 7.869, 22.791], [8.692, 7.826, 24.752], [8.43, 1.697, 17.167], [6.943, 2.615, 22.778], [7.008, 6.583, 19.198], [8.694, 1.205, 23.263], [7.018, 2.696, 20.633], [5.196, 6.454, 23.274], [6.946, 3.864, 24.366], [5.157, 0.141, 17.403], [5.206, 1.324, 15.002], [8.791, 3.96, 20.689], [4.992, 0.368, 19.463], [3.444, 9.12, 24.369], [6.946, 5.34, 22.982], [1.695, 10.267, 24.791], [0.05, 2.799, 20.75], [5.193, 10.267, 24.792], [1.692, 7.826, 24.744], [8.696, 5.013, 24.798], [5.058, 5.493, 19.02], [3.416, 3.155, 20.561], [6.944, 9.12, 24.372], [1.067, 1.038, 12.613], [1.694, 6.455, 23.274], [6.945, 0.087, 22.978], [3.442, 7.865, 22.789], [8.688, 6.685, 21.191], [2.576, 7.022, 14.877], [0.199, 2.176, 14.692], [5.084, 8.241, 16.488], [7.448, 9.17, 11.214], [7.277, 3.933, 18.596], [2.682, 8.353, 17.101], [7.874, 4.805, 13.725], [5.295, 10.18, 15.681], [3.124, 9.606, 19.448], [8.064, 2.014, 14.0], [3.53, 9.819, 15.25], [0.505, 4.684, 16.459], [7.498, 7.096, 15.907], [2.466, 1.464, 14.935], [1.664, 3.404, 16.487], [10.1, 6.846, 19.056], [7.031, 9.771, 15.36], [0.074, 7.902, 15.308], [1.824, 0.082, 17.136], [9.645, 1.294, 13.608], [6.17, 1.371, 12.751], [3.785, 7.088, 18.875], [0.296, 9.7, 19.641], [8.894, 9.508, 17.528], [0.528, 5.404, 14.645], [8.037, 3.366, 16.976]]}, "structure_after_r2SCAN": {"cell_angstrom": [10.5, 10.5, 30.0], "elements": "O Si Si Si O O O Si O O O Si Si O Si O Si Si Si O Si O O Si O O O Si Si O O O O O Si O O Si O O Si O O O O Si O O Si O O O O Si O Si O O O Si Si O O Si O O O O O O O O O O O O O O O Hf O O O Hf O O O Hf O O Hf O Hf O O O O Hf O O O Hf O O Hf O O Hf Hf Hf O O O Hf O Hf O O O O O Hf Hf Hf Hf O O O Hf Hf O O Hf O O O Hf Hf Hf O Hf O O O O O O O O Pm Pm Mo O O O Mo O Pm O O O O O Mo Pm O O O O Mo", "tags": "00111100000110111001000110100110001110100111110011010100111110001101111012212111111212121221211121122221122121122121221212122111122212221121222111111111111111111111111111", "positions_angstrom": [[3.377, 3.662, 5.879], [4.443, 4.417, 6.863], [6.835, 6.132, 9.043], [4.032, 6.973, 13.691], [9.964, 8.755, 11.574], [10.459, 5.865, 11.356], [4.053, 10.207, 8.328], [3.452, 9.07, 7.325], [10.32, 10.194, 5.693], [0.429, 7.787, 6.976], [9.6, 4.135, 7.19], [5.025, 9.013, 12.063], [4.237, 0.606, 9.725], [0.727, 4.237, 5.235], [4.368, 4.057, 12.592], [2.958, 1.258, 10.48], [0.397, 7.434, 11.348], [1.226, 7.245, 8.324], [0.24, 4.218, 8.309], [4.104, 3.935, 10.982], [5.361, 7.169, 6.807], [0.87, 9.965, 8.148], [9.397, 2.346, 5.202], [7.352, 7.567, 11.518], [0.537, 1.407, 10.004], [4.699, 8.564, 6.421], [5.713, 9.942, 13.185], [9.644, 3.925, 5.604], [10.428, 0.563, 8.823], [8.81, 0.769, 11.861], [9.169, 10.259, 9.455], [4.219, 6.012, 6.74], [7.773, 5.666, 7.835], [6.551, 6.678, 5.815], [1.596, 1.869, 11.132], [3.808, 5.535, 13.008], [9.995, 3.906, 9.688], [0.819, 9.331, 6.647], [9.933, 4.788, 17.767], [2.749, 7.837, 8.162], [1.814, 3.294, 6.082], [7.774, 6.747, 10.179], [5.502, 6.859, 14.378], [3.759, 8.279, 12.74], [9.736, 10.491, 14.319], [1.232, 7.208, 14.294], [6.019, 4.172, 6.47], [0.948, 5.666, 8.42], [8.961, 9.891, 11.015], [5.278, 1.954, 9.677], [9.992, 1.498, 7.569], [1.274, 7.51, 12.712], [1.41, 1.772, 5.671], [4.971, 3.637, 9.687], [2.364, 9.515, 6.197], [7.235, 5.285, 6.325], [1.452, 3.493, 11.257], [3.578, 2.882, 13.326], [0.934, 7.742, 9.855], [10.493, 4.249, 11.207], [6.081, 7.251, 15.886], [4.112, 3.984, 8.388], [5.928, 7.349, 8.335], [10.37, 1.303, 5.988], [6.188, 4.73, 9.632], [9.521, 3.607, 12.319], [1.483, 3.366, 7.68], [5.734, 7.625, 11.558], [4.847, 10.08, 10.822], [5.998, 3.814, 12.712], [8.036, 6.888, 12.772], [8.346, 4.826, 5.209], [9.349, 4.606, 15.494], [3.631, 5.905, 22.71], [10.63, 0.654, 22.707], [8.948, 1.949, 20.834], [7.13, 8.432, 22.52], [5.646, 6.088, 16.889], [1.752, 4.532, 20.513], [3.721, 8.505, 20.346], [5.304, 7.21, 20.836], [1.867, 1.965, 20.823], [3.634, 2.186, 18.844], [10.631, 4.431, 24.095], [10.637, 2.204, 18.757], [8.879, 3.137, 24.467], [3.677, 4.848, 18.764], [1.88, 1.768, 22.989], [5.582, 9.716, 20.221], [5.38, 8.39, 24.475], [3.631, 4.43, 24.092], [8.584, 9.694, 20.1], [5.382, 1.767, 22.989], [1.576, 6.329, 16.994], [1.874, 7.802, 20.791], [7.111, 1.619, 19.053], [3.629, 3.178, 22.506], [9.086, 0.782, 18.896], [5.357, 2.039, 20.868], [1.884, 5.577, 24.526], [3.63, 0.652, 22.704], [8.88, 7.023, 23.007], [1.88, 3.137, 24.46], [5.633, 4.519, 20.328], [10.516, 8.52, 20.326], [8.881, 10.834, 24.523], [10.631, 5.907, 22.714], [7.106, 8.424, 20.453], [10.63, 9.687, 24.102], [1.873, 1.067, 18.783], [6.918, 3.953, 15.661], [5.381, 3.136, 24.461], [10.623, 3.182, 22.508], [8.87, 6.038, 19.156], [5.381, 5.576, 24.525], [8.976, 9.048, 15.711], [10.622, 8.434, 22.52], [8.878, 8.391, 24.482], [8.633, 2.146, 16.996], [7.129, 3.18, 22.507], [7.181, 7.1, 18.94], [8.88, 1.77, 22.992], [7.191, 3.227, 20.373], [5.383, 7.019, 23.003], [7.132, 4.429, 24.095], [5.39, 0.569, 17.158], [5.574, 1.621, 14.645], [8.97, 4.504, 20.465], [5.177, 0.886, 19.195], [3.631, 9.685, 24.098], [7.133, 5.905, 22.712], [1.882, 10.832, 24.52], [0.226, 3.348, 20.47], [5.38, 10.832, 24.521], [1.878, 8.391, 24.474], [8.882, 5.578, 24.527], [5.201, 6.0, 18.83], [3.568, 3.636, 20.302], [7.131, 9.685, 24.101], [1.109, 1.244, 12.556], [1.881, 7.02, 23.003], [7.132, 0.652, 22.707], [3.628, 8.43, 22.518], [8.87, 7.216, 20.921], [2.826, 7.295, 14.803], [0.26, 2.444, 14.673], [5.236, 8.603, 16.214], [7.543, 9.168, 11.199], [7.466, 4.403, 18.389], [2.939, 8.794, 16.825], [7.93, 4.809, 13.612], [5.534, 10.561, 15.446], [3.305, 10.112, 19.174], [8.161, 2.216, 13.893], [3.716, 10.268, 15.08], [0.742, 4.994, 16.344], [7.704, 7.455, 15.826], [2.48, 1.759, 14.918], [1.85, 3.655, 16.393], [10.26, 7.37, 18.772], [7.269, 10.063, 15.234], [0.342, 8.184, 15.218], [1.96, 0.458, 16.9], [9.788, 1.563, 13.535], [6.502, 1.458, 12.506], [3.934, 7.6, 18.605], [0.48, 10.238, 19.455], [9.11, 9.949, 17.366], [0.834, 5.645, 14.544], [8.22, 3.807, 16.796]]}, "notes_on_the_results": {"known_limit": "Where our DFT code holds a lanthanide's 4f shell in the core, it uses pslibrary's PAW files with an added f projector. That projector was set by agreement with VASP, so a repeat in VASP isn't wholly independent. "}, "run_times": ["melt and quench of 2 cells with the learned potential PET-MAD, 64 runs (170 atoms): 2,472 to 7,018 s each on 4 vCPUs (AMD EPYC, Intel Xeon).", "r²SCAN relaxation in our DFT code, 126 runs (170 atoms): 130 to 1,284 s each on 16 vCPUs (AMD EPYC, Intel Xeon).", "HSE06 single point in our DFT code, 4 runs (170 atoms): 498 to 1,972 s each on 16 vCPUs (AMD EPYC, Intel Xeon)."]}